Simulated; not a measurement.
{"material": "YPb₃ on Ge(001)", "family": "metallic compounds on silicon and germanium", "design": {"semiconductor": "Ge", "face": "(001)", "contact": "YPb3"}, "name": "YPb₃ on Ge(001)", "semiconductor": "Ge", "semiconductor_face": "(001)", "contact": "YPb3", "contact_structure": "relaxed from COD 1522335", "contact_space_group": "Pm-3m", "spin": "none, so any magnetic order is left out", "terminating_element": null, "segregated_element": null, "method": "Periodic cells of alternating semiconductor and contact, each with two interfaces and its own orientation of the contact, which takes the strain. The learned potential PET-MAD chose each cell's endings and arrangement. Our DFT code then relaxed all but the semiconductor's middle in r²SCAN (PAW, 480 eV). A barrier joins r²SCAN's Fermi level to the bulk's HSE06 band edges through the electrostatic potential in that middle, with spin–orbit coupling in the valence edge. It and the interface energy are means of the cell's two interfaces. The interface energy is against the bulk semiconductor and the strained contact, whose strain energy is the learned potential's, at the chemical potentials given, which are in the middle of any range that is left free, and against the pure element for any added atoms. That with no reservoir has each cell at the potentials that favour it least, of those that the two crystals allow. A relaxation has settled once its forces are under 0.12 eV/Å and the next step promises under 0.03 eV, or once they are under 0.35 eV/Å and two steps have gained under 0.03 eV.", "check_against_measurements": {"summary": "This method failed its comparison with measurements on such contacts. Against published barriers of 12 compound contacts on Si and Ge, half of them sputtered nitrides and most with one reading, it was 0.30 eV off (root mean square). The difference between two contacts was 0.36 eV off, which is worse than the 0.26 eV of predicting none, and had the right sign in only 7 of 18 pairs that differ by 0.2 eV or more. Three of the nitrides, including the worst miss, had an amorphous layer at the interface, which the calculation lacks, but it fails without them too. SiGe and interface energies are unchecked. So these values are this method's, and aren't known to be a real contact's.", "properties": {}}, "known_limit": "In the comparison with measurements, six of the seven contacts on Ge whose electron barriers were calculated under 0.35 eV measure 0.49 to 0.60 eV. So a low calculated electron barrier on Ge, or a high one for holes, is probably not a real contact's.", "notes": ["with one cell, the barrier is that of the arrangement found, and another search could give a different one", "every interface is clean and at 0 K; the search lets the outer 3 to 4 Å of each crystal mix, which for a reactive metal can take up most or all of the contact, as that may be only 11 Å thick", "the search is short and can miss the lowest arrangement, and the barriers have no image lowering or band bending", "the k-mesh is shifted to leave out the zone's centre, so states at a band's very edge aren't sampled; a negative barrier means that the Fermi level lies in the band, and its size is rough", "VASP supplied the band edges' small steps from the k-mesh to the true extrema, and the spin–orbit shift"], "caution": "Some of these results are doubtful; see the notes after them.", "electron_barrier_eV": 0.23, "hole_barrier_eV": 0.42, "hse06_band_gap_eV": 0.65, "interface_energy_J_per_m2": 0.3, "interface_energy_with_no_reservoir_J_per_m2": 0.69, "values_are": "means over the cells", "cells_without_a_result": 0, "barrier_standard_error_eV": 0.2, "barrier_standard_error_is": "from the difference between a cell's two interfaces", "chemical_potentials_against_the_elements_eV": {"Ge": 0.0, "Y": -0.75, "Pb": -0.25}, "cells": [{"contact_face": "(110)", "contact_strains_percent": [1.1, -4.7], "area_angstrom2": 96.6, "formula": "Ge96Pb38Y19", "electron_barrier_eV": 0.23, "hole_barrier_eV": 0.42, "interface_energy_J_per_m2": 0.3, "rough_electron_barriers_at_the_semiconductors_upper_and_lower_faces_from_the_field_in_its_middle_eV": [0.43, 0.03], "depth_of_the_deepest_atom_whose_bonding_differs_from_the_bulks_angstrom": 4.3, "k_mesh": [4, 2, 1], "largest_force_eV_per_angstrom": 0.068, "relaxation_settled": true, "thickest_mixed_layer_angstrom": 1.0, "contact_atoms": 57, "contact_atoms_over_3.6_angstrom_from_the_semiconductors": 40, "structure_from_the_learned_potential": {"lattice_angstrom": [[8.027, 0.0, 0.0], [0.0, 12.04, 0.0], [0.869, 4.514, 39.791]], "species": ["Pb", "Pb", "Pb", "Pb", "Pb", "Pb", "Y", "Y", "Y", "Pb", "Pb", "Pb", "Ge", "Ge", "Ge", "Ge", "Ge", "Ge", "Y", "Y", "Ge", "Ge", "Ge", "Ge", "Ge", "Ge", "Ge", "Ge", "Ge", "Ge", "Ge", "Ge", "Ge", "Ge", "Ge", "Ge", "Ge", "Ge", "Ge", "Ge", "Ge", "Ge", "Ge", "Ge", "Ge", "Ge", "Ge", "Ge", "Ge", "Ge", "Ge", "Ge", "Ge", "Ge", "Ge", "Ge", "Ge", "Ge", "Ge", "Ge", "Ge", "Ge", "Ge", "Ge", "Ge", "Ge", "Ge", "Ge", "Ge", "Ge", "Ge", "Ge", "Ge", "Ge", "Ge", "Ge", "Ge", "Ge", "Ge", "Ge", "Ge", "Ge", "Ge", "Ge", "Ge", "Ge", "Ge", "Ge", "Ge", "Ge", "Ge", "Ge", "Ge", "Ge", "Ge", "Ge", "Ge", "Ge", "Ge", "Ge", "Ge", "Ge", "Ge", "Ge", "Ge", "Ge", "Ge", "Ge", "Ge", "Y", "Y", "Ge", "Y", "Pb", "Y", "Pb", "Y", "Pb", "Pb", "Pb", "Pb", "Pb", "Pb", "Y", "Pb", "Y", "Pb", "Y", "Pb", "Pb", "Pb", "Pb", "Pb", "Pb", "Pb", "Y", "Pb", "Y", "Pb", "Y", "Pb", "Pb", "Pb", "Pb", "Pb", "Pb", "Pb", "Y", "Pb", "Y", "Pb", "Y", "Pb"], "cartesian_positions_angstrom": [[2.619, 3.066, -14.121], [5.396, 4.941, -14.144], [7.913, 0.968, -13.868], [0.125, 7.016, -13.908], [2.7, 8.976, -13.758], [5.341, 11.052, -13.734], [8.02, 4.004, -12.432], [2.534, 0.076, -12.33], [5.51, 7.931, -12.369], [2.882, 5.882, -12.303], [5.138, 2.136, -12.281], [8.039, 10.003, -11.861], [6.73, 6.096, -10.313], [1.312, 1.953, -10.314], [2.671, 10.042, -10.16], [5.371, 10.003, -10.169], [1.149, 6.08, -10.05], [6.89, 1.952, -10.046], [3.992, 5.925, -9.284], [4.042, 2.111, -9.259], [1.791, 3.97, -8.717], [6.257, 4.069, -8.724], [1.961, 11.97, -8.691], [6.08, 8.099, -8.678], [1.961, 8.141, -8.683], [6.077, 11.924, -8.703], [4.018, 8.013, -7.171], [4.023, 12.047, -7.176], [8.025, 11.97, -7.165], [8.037, 8.104, -7.153], [4.029, 4.02, -7.082], [8.035, 4.018, -7.035], [4.02, 1.988, -5.677], [4.012, 6.041, -5.671], [4.014, 10.032, -5.725], [-0.01, 1.956, -5.709], [0.011, 6.074, -5.706], [0.001, 10.04, -5.667], [6.02, 10.033, -4.257], [6.02, 2.007, -4.257], [6.02, 6.02, -4.257], [2.007, 10.033, -4.257], [2.007, 2.007, -4.257], [2.007, 6.02, -4.257], [6.02, 12.04, -2.838], [6.02, 4.013, -2.838], [6.02, 8.027, -2.838], [2.007, 12.04, -2.838], [2.007, 4.013, -2.838], [2.007, 8.027, -2.838], [0.0, 8.027, -1.419], [0.0, 0.0, -1.419], [0.0, 4.013, -1.419], [4.013, 8.027, -1.419], [4.013, 0.0, -1.419], [4.013, 4.013, -1.419], [0.0, 10.033, 0.0], [0.0, 2.007, 0.0], [0.0, 6.02, 0.0], [4.013, 10.033, 0.0], [4.013, 2.007, 0.0], [4.013, 6.02, 0.0], [2.007, 6.02, 1.419], [2.007, 10.033, 1.419], [2.007, 2.007, 1.419], [6.02, 6.02, 1.419], [6.02, 10.033, 1.419], [6.02, 2.007, 1.419], [2.007, 8.027, 2.838], [2.007, 12.04, 2.838], [2.007, 4.013, 2.838], [6.02, 8.027, 2.838], [6.02, 12.04, 2.838], [6.02, 4.013, 2.838], [4.013, 4.013, 4.257], [4.013, 8.027, 4.257], [4.013, 0.0, 4.257], [8.027, 4.013, 4.257], [8.027, 8.027, 4.257], [8.027, 0.0, 4.257], [3.97, 6.031, 5.718], [3.985, 10.007, 5.686], [3.981, 2.019, 5.654], [8.059, 6.025, 5.709], [8.053, 10.02, 5.673], [8.039, 2.015, 5.659], [6.004, 2.095, 7.006], [6.028, 9.929, 7.038], [6.02, 6.057, 7.068], [1.999, 2.045, 7.119], [1.998, 9.928, 7.174], [1.995, 6.026, 7.259], [6.0, 0.002, 8.223], [2.019, 12.022, 8.468], [6.036, 4.07, 8.469], [6.14, 7.996, 8.571], [1.939, 3.966, 8.678], [1.943, 8.025, 8.809], [7.89, 12.023, 9.73], [4.163, 12.012, 9.818], [4.07, 4.04, 9.974], [4.153, 8.036, 10.012], [7.896, 4.134, 10.062], [7.932, 7.88, 10.351], [7.234, 1.961, 11.122], [4.874, 10.098, 11.294], [4.575, 1.931, 11.333], [7.515, 10.212, 11.39], [4.437, 6.068, 11.47], [1.93, 0.212, 11.79], [7.3, 5.698, 12.39], [2.159, 6.452, 12.617], [3.541, 3.899, 13.264], [0.693, 2.526, 13.51], [6.15, 0.29, 13.506], [3.557, 10.409, 13.74], [0.88, 8.875, 13.631], [3.694, 7.271, 14.946], [6.216, 3.594, 15.05], [0.79, 11.689, 15.326], [6.224, 9.33, 15.256], [0.88, 5.517, 15.271], [3.5, 1.394, 15.335], [6.212, 6.458, 17.014], [1.012, 8.452, 16.928], [0.686, 2.519, 17.128], [3.506, 4.424, 16.944], [3.592, 10.498, 17.069], [6.161, 0.486, 17.042], [6.141, 3.53, 18.863], [0.894, 5.454, 18.802], [0.847, 11.542, 18.831], [3.466, 1.533, 18.818], [3.625, 7.416, 18.734], [6.281, 9.507, 18.716], [3.555, 4.468, 20.695], [6.268, 6.487, 20.555], [6.155, 0.572, 20.594], [0.834, 2.515, 20.654], [0.956, 8.456, 20.361], [3.565, 10.523, 20.504], [3.493, 1.524, 22.42], [6.247, 3.475, 22.445], [6.248, 9.511, 22.202], [0.855, 11.536, 22.273], [0.886, 5.49, 22.361], [3.583, 7.52, 22.249], [0.869, 2.484, 24.336], [3.521, 4.49, 24.12], [3.548, 10.598, 24.003], [6.248, 0.489, 24.056], [6.224, 6.423, 24.072], [0.875, 8.52, 23.918]]}, "structure_relaxed_in_r2scan": {"lattice_angstrom": [[8.027, 0.0, 0.0], [0.0, 12.04, 0.0], [0.901, 4.522, 39.754]], "species": ["Pb", "Pb", "Pb", "Pb", "Pb", "Pb", "Y", "Y", "Y", "Pb", "Pb", "Pb", "Ge", "Ge", "Ge", "Ge", "Ge", "Ge", "Y", "Y", "Ge", "Ge", "Ge", "Ge", "Ge", "Ge", "Ge", "Ge", "Ge", "Ge", "Ge", "Ge", "Ge", "Ge", "Ge", "Ge", "Ge", "Ge", "Ge", "Ge", "Ge", "Ge", "Ge", "Ge", "Ge", "Ge", "Ge", "Ge", "Ge", "Ge", "Ge", "Ge", "Ge", "Ge", "Ge", "Ge", "Ge", "Ge", "Ge", "Ge", "Ge", "Ge", "Ge", "Ge", "Ge", "Ge", "Ge", "Ge", "Ge", "Ge", "Ge", "Ge", "Ge", "Ge", "Ge", "Ge", "Ge", "Ge", "Ge", "Ge", "Ge", "Ge", "Ge", "Ge", "Ge", "Ge", "Ge", "Ge", "Ge", "Ge", "Ge", "Ge", "Ge", "Ge", "Ge", "Ge", "Ge", "Ge", "Ge", "Ge", "Ge", "Ge", "Ge", "Ge", "Ge", "Ge", "Ge", "Ge", "Ge", "Y", "Y", "Ge", "Y", "Pb", "Y", "Pb", "Y", "Pb", "Pb", "Pb", "Pb", "Pb", "Pb", "Y", "Pb", "Y", "Pb", "Y", "Pb", "Pb", "Pb", "Pb", "Pb", "Pb", "Pb", "Y", "Pb", "Y", "Pb", "Y", "Pb", "Pb", "Pb", "Pb", "Pb", "Pb", "Pb", "Y", "Pb", "Y", "Pb", "Y", "Pb"], "cartesian_positions_angstrom": [[2.605, 3.106, -14.064], [5.385, 4.92, -14.1], [7.886, 0.963, -13.861], [0.155, 7.018, -13.964], [2.693, 8.995, -13.753], [5.3, 11.061, -13.725], [7.999, 4.004, -12.394], [2.496, 0.103, -12.351], [5.554, 7.94, -12.434], [2.876, 6.008, -12.349], [5.12, 2.072, -12.287], [8.025, 10.024, -11.846], [6.736, 6.163, -10.288], [1.32, 1.918, -10.265], [2.692, 10.068, -10.146], [5.352, 9.971, -10.147], [1.14, 6.054, -10.062], [6.914, 1.962, -10.07], [3.979, 5.93, -9.31], [4.068, 2.101, -9.253], [1.847, 3.961, -8.759], [6.206, 4.082, -8.806], [1.968, 11.944, -8.649], [6.074, 8.122, -8.628], [1.947, 8.163, -8.673], [6.091, 11.894, -8.69], [3.996, 8.02, -7.148], [4.04, 12.033, -7.152], [8.033, 11.973, -7.139], [8.03, 8.094, -7.123], [4.033, 4.02, -7.014], [8.023, 4.019, -7.127], [4.022, 1.978, -5.648], [4.005, 6.047, -5.643], [4.015, 10.031, -5.711], [-0.013, 1.983, -5.728], [0.014, 6.045, -5.722], [0.002, 10.038, -5.658], [6.02, 10.033, -4.257], [6.02, 2.007, -4.257], [6.02, 6.02, -4.257], [2.007, 10.033, -4.257], [2.007, 2.007, -4.257], [2.007, 6.02, -4.257], [6.02, 12.04, -2.838], [6.02, 4.013, -2.838], [6.02, 8.027, -2.838], [2.007, 12.04, -2.838], [2.007, 4.013, -2.838], [2.007, 8.027, -2.838], [0.0, 8.027, -1.419], [0.0, 0.0, -1.419], [0.0, 4.013, -1.419], [4.013, 8.027, -1.419], [4.013, 0.0, -1.419], [4.013, 4.013, -1.419], [0.0, 10.033, 0.0], [0.0, 2.007, 0.0], [0.0, 6.02, 0.0], [4.013, 10.033, 0.0], [4.013, 2.007, 0.0], [4.013, 6.02, 0.0], [2.007, 6.02, 1.419], [2.007, 10.033, 1.419], [2.007, 2.007, 1.419], [6.02, 6.02, 1.419], [6.02, 10.033, 1.419], [6.02, 2.007, 1.419], [2.007, 8.027, 2.838], [2.007, 12.04, 2.838], [2.007, 4.013, 2.838], [6.02, 8.027, 2.838], [6.02, 12.04, 2.838], [6.02, 4.013, 2.838], [4.013, 4.013, 4.257], [4.013, 8.027, 4.257], [4.013, 0.0, 4.257], [8.027, 4.013, 4.257], [8.027, 8.027, 4.257], [8.027, 0.0, 4.257], [3.966, 6.031, 5.72], [3.982, 10.008, 5.68], [3.984, 2.018, 5.655], [8.054, 6.022, 5.713], [8.051, 10.024, 5.675], [8.041, 2.015, 5.663], [6.005, 2.1, 7.011], [6.019, 9.936, 7.029], [6.012, 6.049, 7.076], [2.004, 2.055, 7.124], [2.0, 9.928, 7.175], [1.989, 6.032, 7.266], [5.987, 0.006, 8.229], [2.029, 12.029, 8.458], [6.024, 4.057, 8.484], [6.128, 8.006, 8.55], [1.938, 3.967, 8.68], [1.932, 8.034, 8.806], [7.891, 11.996, 9.716], [4.162, 12.019, 9.837], [4.063, 4.033, 9.995], [4.15, 8.055, 10.013], [7.896, 4.124, 10.061], [7.914, 7.873, 10.318], [7.253, 1.938, 11.135], [4.887, 10.107, 11.312], [4.61, 1.938, 11.362], [7.533, 10.19, 11.404], [4.449, 6.071, 11.467], [1.886, 0.174, 11.787], [7.359, 5.739, 12.36], [2.15, 6.444, 12.564], [3.572, 3.959, 13.32], [0.777, 2.49, 13.548], [6.168, 0.33, 13.578], [3.554, 10.448, 13.754], [0.889, 8.868, 13.689], [3.637, 7.313, 14.957], [6.28, 3.57, 15.066], [0.803, 11.679, 15.381], [6.195, 9.338, 15.251], [0.901, 5.509, 15.223], [3.511, 1.401, 15.404], [6.2, 6.464, 16.813], [1.0, 8.475, 16.979], [0.714, 2.556, 17.145], [3.517, 4.436, 16.96], [3.602, 10.497, 17.116], [6.182, 0.492, 17.096], [6.12, 3.575, 18.788], [0.873, 5.51, 18.736], [0.832, 11.496, 18.859], [3.478, 1.527, 18.828], [3.642, 7.405, 18.71], [6.307, 9.463, 18.726], [3.517, 4.462, 20.66], [6.266, 6.476, 20.487], [6.157, 0.612, 20.609], [0.819, 2.524, 20.626], [1.012, 8.414, 20.503], [3.586, 10.514, 20.491], [3.476, 1.538, 22.413], [6.235, 3.506, 22.41], [6.275, 9.491, 22.186], [0.864, 11.557, 22.27], [0.859, 5.459, 22.346], [3.617, 7.48, 22.259], [0.859, 2.519, 24.343], [3.521, 4.516, 24.092], [3.591, 10.539, 23.887], [6.226, 0.497, 24.009], [6.22, 6.423, 24.062], [0.89, 8.492, 23.936]]}}], "notes_on_the_results": {"notes": ["at electron barriers under 0.28 eV the Fermi level is inside r²SCAN's own conduction band, whose electrons may hold the barrier up", "the search could add or remove atoms at the chemical potentials given, as if from a reservoir, and the interface energy includes what that gained; had the two crystals been their only source, with pure elements left over, the same cells would give 0.69 J/m², or less if those elements reacted in turn"]}, "run_times": ["structure search with the learned potential PET-MAD (153 atoms): 705 s on 16 vCPUs (AMD EPYC).", "r²SCAN relaxation in our DFT code (153 atoms): 217 s on 16 vCPUs (AMD EPYC).", "r²SCAN single point in our DFT code (153 atoms): 192 s on 60 vCPUs (AMD EPYC)."]}